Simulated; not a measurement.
{"formula": "LiFe(SO4)(OH)", "space_group": "P2_1/c", "property": "relaxed structure and formation energy", "method": {"name": "r²SCAN+U (U = 2.5 eV on Fe)", "program": "dft", "known_error": "On oxides and halides with a U in our tests, it missed measured formation enthalpies by 0.03 eV per atom and volumes by 1% on average. Its competing phases and elements may have used one too. Put on one zero, their energies agreed within 0.13 meV per atom in nine of ten, but about one magnetic run in fifty ended in another state."}, "notes": ["The hull is built from a list of measured and predicted phases of these elements, in the same method. Most of those were relaxed by a learned potential and then loosely by DFT, which in a few left the potential's cell as it was.", "The energies of the metals with a U, and of O₂, F₂ and Cl₂, each have a shift that is fitted to measured formation enthalpies.", "A label such as O1 counts that element's sites, in the structure's order.", "The formation energy is relative to bcc Li, Fe's fitted energy, H₂ molecules, orthorhombic S₈ and O₂'s fitted energy.", "Our list of phases has no other structure of this formula, so none was compared.", "In our tests on oxides, the gap in r²SCAN with a U missed measured ones by 0.5 eV on average, and was about as often too wide as too narrow.", "r²SCAN+U can choose the wrong magnetic order, or give one to a crystal that really has none."], "caution": "Some of these results are doubtful; see the notes after them.", "values": {"formation_energy_eV_per_atom": -1.749, "energy_above_hull_meV_per_atom": 0, "band_gap_eV": 3.54, "gap_is_direct": false, "least_direct_gap_eV": 3.56, "density_g_per_cm3": 3.18, "volume_Å3_per_atom": 10.19, "magnetic_order": "antiferromagnetic", "kind_of_order_is_decided_in_this_method": true, "net_moment_μB_per_formula_unit": 0.0, "dimensions_of_bonding": 3, "is_polar": false, "nearest_neighbours_Å": {"H–O": 0.98, "S–O": 1.47, "Li–O": 1.94, "Fe–O": 2.05}, "neighbours": {"Li": "4 O at 1.94 to 1.98 Å [LiO₄, with angles of 96 to 126°]", "Fe": "6 O at 2.05 to 2.23 Å [FeO₆ octahedron, angles 79 to 107°]", "H": "1 O at 0.98 Å, facing 1 O at 1.85 Å (O–H···O 169°)", "S": "4 O (1 at 1.47, 2 at 1.48 and 1 at 1.50 Å)", "O1": "1 S at 1.48 Å and 2 Li at 1.94 and 1.97 Å", "O2": "1 S at 1.47 Å and 1 Li at 1.96 Å", "O3": "1 S at 1.48 Å, 1 Li at 1.98 Å and 1 Fe at 2.22 Å", "O4": "1 S at 1.50 Å and 2 Fe at 2.22 and 2.23 Å", "O5": "1 H at 0.98 Å and 3 Fe (1 at 2.05, 1 at 2.11 and 1 at 2.13 Å)"}, "shortest_distances_of_other_pairs_Å": {"Li–Li": 3.15, "Fe–Fe": 3.19, "Li–Fe": 3.5}, "lowest_mixture_of_other_formulas": [{"formula": "FeSO4·H2O", "space_group": "C2/c", "share_of_atoms": 0.4, "formation_energy_eV_per_atom": -1.484}, {"formula": "Li2SO4", "space_group": "P2_1/c", "share_of_atoms": 0.389, "formation_energy_eV_per_atom": -2.128, "structure_is_from": "the Materials Project"}, {"formula": "Fe2O3", "space_group": "R-3c", "share_of_atoms": 0.111, "formation_energy_eV_per_atom": -1.703, "structure_is_from": "the Materials Project"}, {"formula": "FeO(OH)", "space_group": "Pnma", "share_of_atoms": 0.089, "formation_energy_eV_per_atom": -1.488, "structure_is_from": "the Materials Project"}, {"formula": "S", "share_of_atoms": 0.011}], "energy_above_that_mixture_meV_per_atom": -7}, "measured": ["Measured at an unlisted temperature: a = 9.515 Å, b = 5.509 Å, c = 7.375 Å and β = 109.11° (Subban et al., Journal of the American Chemical Society, 2013; COD 4119422). The relaxed volume is 0.5% larger. In the measured cell, the relaxed fractional coordinates put every atom within 0.06 Å of its measured place.", "The measured voltage against the metal of its Li atoms is 3.6 V (quoted by Singh et al., Chemistry of Materials, 2024).", "Measured: volume 10.15 Å³/atom (diffraction)."], "structure": {"cell": {"a": 9.567, "b": 5.501, "c": 7.393, "beta": 109.41}, "sites": [["Li", "4e", 0.0794, 0.0697, 0.3196], ["Fe", "4e", 0.4442, 0.2371, 0.3723], ["H", "4e", 0.3286, 0.0042, 0.5922], ["S", "4e", 0.2083, 0.5656, 0.5109], ["O", "4e", 0.0949, 0.077, 0.8648], ["O", "4e", 0.1576, 0.6824, 0.0138], ["O", "4e", 0.237, 0.0491, 0.2016], ["O", "4e", 0.3494, 0.5636, 0.4649], ["O", "4e", 0.4273, 0.0755, 0.6258]], "relaxed_in": "r²SCAN+U (U = 2.5 eV on Fe)", "before_relaxation": {"source": "a measured one from the Crystallography Open Database", "space_group": "P2_1/c", "cell": {"a": 9.515, "b": 5.509, "c": 7.375, "beta": 109.11}, "sites": [["Li", "4e", 0.0759, 0.0759, 0.3217], ["Fe", "4e", 0.4449, 0.2365, 0.3739], ["H", "4e", 0.3323, 0.009, 0.5932], ["S", "4e", 0.2078, 0.5615, 0.5147], ["O", "4e", 0.0954, 0.0791, 0.8656], ["O", "4e", 0.1566, 0.6833, 0.0162], ["O", "4e", 0.2353, 0.0471, 0.2011], ["O", "4e", 0.351, 0.5655, 0.4672], ["O", "4e", 0.4267, 0.0754, 0.626]]}}, "notes_on_the_results": {"notes": ["One compound that might be among its lowest competing phases, Fe₇S₈ (from the Materials Project, space group P3_121, with 45 atoms in its primitive cell), went uncalculated, so the energy above the hull may be too low.", "DFT reaches this structure both by itself and after a learned potential has taken the relaxation's first steps. No distortion of lower symmetry was looked for, except any that an order of spins or orbitals brings, so the crystal may be unstable against one.", "The relaxed crystal is itself among the listed phases, one from the Materials Project, and the Materials Project or the COD lists a sample in its space group.", "Occupations of the d shells' natural orbitals, out of 1 for each spin, with U = 2.5 eV on Fe: Fe, majority 1.00 × 3, 0.99 × 2 and minority 0.99, 0.12, 0.07, 0.03 × 2.", "The electrons with a U may settle in several states, and this is the lowest that a search found in this cell.", "The band gap is indirect, from the zone-boundary point k = (0.5, 0.5, −0.5) to Γ. The least direct gap lies at a point near k = (0.47, 0.5, −0.3). Here k is in the reciprocal axes of the conventional cell."]}, "run_times": {"relaxation_and_ground_state": ["The learned potential PET-OMat, first guess at the structure, which DFT may not use (36 atoms): 10 s on 4 vCPUs (AMD EPYC).", "r²SCAN+U single point, 25 runs (spin-polarised): from 10 s (36 atoms, 18 k-points, light settings) to 55 s (36 atoms, 100 k-points) on 16 vCPUs (AMD EPYC), summing to 7.4 min.", "r²SCAN+U single point (36 atoms, 24 k-points, light settings): 13 s on 4 vCPUs (AMD EPYC).", "r²SCAN+U search for the lowest filling of the orbitals, 3 runs (36 atoms, spin-polarised, light settings): from 39 s to 2.7 min (both of those: 8 k-points) on 4 vCPUs (AMD EPYC), summing to 5.9 min.", "r²SCAN+U relaxation, 2 runs (36 atoms, spin-polarised): 16 s (18 k-points, 5 steps) and 34 s (36 k-points, 7 steps) on 16 vCPUs (AMD EPYC).", "r²SCAN+U single point with band energies, 2 runs (36 atoms, 100 k-points, spin-polarised): 50 s (bands at 66 k-points) and 69 s (bands at 125 k-points) on 16 vCPUs (AMD EPYC).", "Together these used 3.1 vCPU-hours."]}}